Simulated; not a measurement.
{"formula": "Sc4Co5Al", "space_group": "P4/mmm", "property": "orbital make-up of the electronic states", "method": {"name": "r²SCAN, with Löwdin's projections of the states", "program": "our DFT code", "known_error": "In our tests on 61 crystals, our DFT code and VASP agreed within 0.05 eV on a centre and 1 point on a share nine times in ten, but another choice of orbitals often changes a share by 10 to 60% of itself, and typically moves a centre by 0.1 eV, or by 0.3 for an early metal's d and 0.7 for a metal's p."}, "notes": ["Our DFT code projects the states on free atoms' orbitals, made orthogonal by Löwdin's method, and our own script averages over energy, so counts and shares are approximate.", "A shell's centre is the mean energy of the middle 80% of its filled states, over all its element's atoms, and its marks are the means around their 10% and 90% points. Its count includes its share of the bonds, so a formally empty shell has one too.", "Energies are from the Fermi level, and states are counted down to −12 eV, or −17 for Sc 3d and Al 3p. A shell may have gaps between its marks, so its centre is a mean and needn't be a level. Weight in a distant band can pull a mark far out, and the centre too.", "Densities of states are of both spins, and are converged to about 5%, except beside narrow peaks and in dips. Those at the Fermi level are averaged over about 0.1 eV, so beside a steep edge they take in its tail.", "The rest of the states lies in shells that aren't named, such as most elements' outer s, or in no orbital, as between the atoms. Most metals' empty p shells aren't projected on, so their neighbours' counts and shares take in part of that weight.", "The d shell of Sc is wide enough to take in part of the neighbours' states, so its weight in the filled states and at the Fermi level can be too high.", "The remaining notes are on the crystal's structure and ground state.", "r²SCAN puts the magnetic metals Cr, Fe and Co too low in energy beside many of their compounds, so one that has been made can seem unstable, most of all where that element is among its competing phases.", "r²SCAN can give a metal moments that are too large, or that the real one lacks, and can choose the wrong order."], "values": {"filled_shells": {"Sc 3d": {"electrons_per_atom": 2.0, "centre_eV": -1.84, "lower_mark_eV": -3.5, "upper_mark_eV": -0.7}, "Co 3d": {"electrons_per_atom": 7.9, "centre_eV": -1.77, "lower_mark_eV": -3.0, "upper_mark_eV": -0.8}, "Al 3p": {"electrons_per_atom": 2.5, "centre_eV": -3.52, "lower_mark_eV": -6.7, "upper_mark_eV": -0.9}}, "states_at_the_fermi_level_per_eV_per_atom": 0.3, "mean_states_per_eV_per_atom_in_ranges_from_the_fermi_level": {"−1.5 to 0 eV": 1.37, "−0.3 to 0 eV": 0.28, "0 to 0.3 eV": 0.26, "0 to 1.5 eV": 0.49}, "shares_at_the_fermi_level_percent": {"Co 3d": 32, "Sc 3d": 30, "Al 3p": 6, "the rest": 33}, "states_at_the_fermi_level_per_eV_per_atom_of_its_element": {"Sc 3d": 0.22, "Co 3d": 0.19, "Al 3p": 0.18}}, "structure": {"cell": {"a": 3.112, "c": 15.163}, "sites": [["Sc", "2g", 0, 0, 0.1029], ["Sc", "2g", 0, 0, 0.3085], ["Co", "1c", 0.5, 0.5, 0], ["Co", "2h", 0.5, 0.5, 0.2052], ["Co", "2h", 0.5, 0.5, 0.4141], ["Al", "1b", 0, 0, 0.5]], "relaxed_in": "r²SCAN", "starting_structure": "a calculated one from the Alexandria database"}, "ground_state": {"method": "r²SCAN", "program": "our DFT code", "energy_above_hull_meV_per_atom": 36, "magnetic_order": "antiferromagnetic"}, "notes_on_the_results": {"notes": ["Within 1.5 eV of the Fermi level the density of states, per eV and atom and averaged over about 0.1 eV, is highest (2.55) at −0.90 eV. It stays above half of that from −2.38 to −0.63 eV, which reaches beyond those 1.5 eV. Within 1.5 eV of the Fermi level it is lowest (0.24) at −0.25 eV."]}, "run_times": {"this_property": ["Our DFT code, r²SCAN single point with density of states (20 atoms, 363 k-points, 1,323-point k-mesh for the density of states, spin-polarised): 2.2 min on 16 vCPUs (AMD EPYC)."]}}